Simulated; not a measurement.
{"formula": "Mo4AlGeC2", "space_group": "P-6m2", "property": "relaxed structure and formation energy", "method": {"name": "r²SCAN", "program": "dft", "known_error": "On alloys and other crystals with few anions or none in our tests, it missed measured formation enthalpies by 0.05 eV per atom and volumes by 1.5% on average. Its competing phases and elements may have used any of our builds. Put on one zero, their energies agreed within 0.13 meV per atom in nine of ten, but about one magnetic run in fifty ended in another state."}, "notes": ["A learned potential took the relaxation's first steps, and DFT finished it. No distortion of lower symmetry was looked for, except any that an order of spins or orbitals brings, so the crystal may be unstable against one.", "The hull is built from a list of measured and predicted phases of these elements, in the same method. Most of those were relaxed by a learned potential and then loosely by DFT, which in a few left the potential's cell as it was.", "In our tests the cohesive energies of 22 transition metals missed by 0.4 eV per atom on average, and a compound carries its elements' errors in proportion.", "The states at the Fermi level are averaged over about 0.1 eV.", "A label such as Mo1 counts that element's sites, in the structure's order.", "Our list of phases has no other structure of this formula, so none was compared."], "structure": {"cell": {"a": 3.073, "c": 12.988}, "sites": [["Mo", "2g", 0, 0, 0.3452], ["Mo", "2h", "1/3", "2/3", 0.1667], ["Al", "1a", 0, 0, 0], ["Ge", "1d", "1/3", "2/3", 0.5], ["C", "2i", "2/3", "1/3", 0.2547]], "relaxed_in": "r²SCAN", "before_relaxation": {"source": "a calculated one from the Open Quantum Materials Database", "space_group": "P-6m2", "cell": {"a": 3.081, "c": 13.103}, "sites": [["Mo", "2g", 0, 0, 0.3438], ["Mo", "2h", "1/3", "2/3", 0.1646], ["Al", "1a", 0, 0, 0], ["Ge", "1d", "1/3", "2/3", 0.5], ["C", "2i", "2/3", "1/3", 0.2533]]}}, "values": {"formation_energy_eV_per_atom": -0.105, "energy_above_hull_meV_per_atom": 96, "cohesive_energy_eV_per_atom": 5.76, "band_gap_eV": 0.0, "states_at_fermi_level_per_eV_per_atom": 0.53, "unenhanced_sommerfeld_coefficient_mJ_per_K2_per_mol_of_atoms": 1.24, "density_g_per_cm3": 7.94, "volume_Å3_per_atom": 13.27, "magnetic_order": "none", "dimensions_of_bonding": 3, "is_polar": false, "nearest_neighbours_Å": {"Mo–C": 2.11, "Mo–Ge": 2.68, "Mo–Al": 2.8}, "neighbours": {"Mo1": "3 C at 2.13 Å, 3 Ge at 2.68 Å and 9 Mo (3 at 2.92 and 6 at 3.07 Å)", "Mo2": "3 C at 2.11 Å, 3 Al at 2.80 Å and 9 Mo (3 at 2.92 and 6 at 3.07 Å)", "Al": "6 Mo at 2.80 Å and 6 Al at 3.07 Å [anticuboctahedron]", "Ge": "6 Mo at 2.68 Å and 6 Ge at 3.07 Å [anticuboctahedron]", "C": "6 Mo (3 at 2.11 and 3 at 2.13 Å) [CMo₆ octahedron, angles 87 to 93°]"}, "lowest_mixture_of_other_formulas": [{"formula": "MoC", "space_group": "P-6m2", "share_of_atoms": 0.5, "formation_energy_eV_per_atom": -0.159, "structure_is_from": "the Materials Project"}, {"formula": "MoAlGe", "space_group": "P3_212", "share_of_atoms": 0.225, "formation_energy_eV_per_atom": -0.264, "structure_is_from": "the Materials Project"}, {"formula": "Mo3Al", "space_group": "Pm-3n", "share_of_atoms": 0.2, "formation_energy_eV_per_atom": -0.257, "structure_is_from": "the Materials Project"}, {"formula": "MoGe2", "space_group": "Pnma", "share_of_atoms": 0.075, "formation_energy_eV_per_atom": -0.144, "structure_is_from": "the Materials Project"}], "energy_above_that_mixture_meV_per_atom": 96}, "notes_on_the_results": {"notes": ["Through its 3 C, each Mo shares edges with 3 Mo, and corners with 9 Mo (Mo–C–Mo 92 to 179°). That count leaves out Al and Ge.", "The formation energy is relative to bcc Mo, fcc Al, diamond Ge and graphite.", "No lower state came from starting with parallel or opposed spins."]}, "run_times": {"relaxation_and_ground_state": ["The learned potential PET-MAD, first guess at the structure, which DFT may not use (8 atoms): 9 s on 4 vCPUs (AMD EPYC).", "r²SCAN single point, 10 runs (8 atoms): from 7 s (432 k-points, light settings) to 19 s (1,024 k-points) on 4 vCPUs (AMD EPYC), summing to 2.2 min.", "r²SCAN single point, 2 runs (16 atoms, spin-polarised, light settings): 12 s (288 k-points) and 13 s (216 k-points) on 16 vCPUs (AMD EPYC).", "r²SCAN relaxation (8 atoms, 432 k-points, 5 steps): 15 s on 4 vCPUs (AMD EPYC).", "r²SCAN single point with band energies (8 atoms, 507 k-points, bands at 164 k-points): 23 s on 4 vCPUs (AMD EPYC).", "Together these used 19 vCPU-minutes."]}}